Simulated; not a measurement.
{"title": "On LaCl₃(10-10), one La atom takes 1 Br in exchange for the surface's halide", "sort": "ligand exchange", "process": "A model of a step in thermal atomic layer etching. Materials and reagents are varied systematically, so this pair needn't be a known or workable etch.", "surface": "LaCl₃(10-10). The reacting atom is one of the top La atoms, chosen for its low coordination. It starts with 8 Cl as neighbours, of which no Cl is terminal.", "notation": "Each energy is that of its equation's right side less the left, so it's negative where energy is released. What isn't in square brackets is a gas.", "series": [{"series": "On chlorides, heavier halides and chlorinated surfaces, a metal atom takes 1 Br in exchange for the surface's halide", "what_changes": "the surface", "here": "LaCl₃(10-10)"}, {"series": "On LaCl₃(10-10), one La atom takes 1 of an anionic ligand in exchange for the surface's halide", "what_changes": "the ligand", "here": "Br"}, {"series": "On LaCl₃(10-10), one La atom takes one Br after another", "what_changes": "their number", "here": 1}], "method": {"slab": "The slab was cut from the crystal, at r²SCAN+rVV10's lattice, as a stoichiometric and nonpolar one whose ending the learned potential PET-MAD chose. Both its sides were relaxed in r²SCAN+rVV10 before its lowest atoms were held. For this record DFT relaxed all but the 24 held atoms of the slab's 96 (La₂₄Cl₇₂), in a periodic cell of 14.92 by 15.09 Å at 60° (1.96 nm²) that is 32.5 Å high.", "dft": "Plane-wave PAW DFT in our DFT code, with a cutoff of 570 eV (around which the plane waves fade out), the Γ point alone, Gaussian smearing of 0.02 eV and a dipole correction. Each gas is one molecule in a box, at the same cutoff. Structures were converged on r²SCAN+rVV10's own forces, to 0.03 eV/Å unless a doubt says otherwise, by our optimiser, in which a learned potential only chooses the next point. Each energy is then a single point with a search for lower electronic states, magnetic ones included. The values in HSE06-D3(BJ), rev-vdW-DF2, RPBE and ωB97M-V are such single points on r²SCAN+rVV10's structures, and not those methods' own minima or saddles. RPBE has no dispersion term, so can put a state that dispersion binds, as it does a large adsorbed molecule, far too high.", "search": "Each changed surface was searched with the potential PET-MAD-S 1.6, learned from r²SCAN without spin, with D3(BJ) added, in 144 to 480 relaxations from random starts, short hot dynamics, ligands placed anew and hops of anions. Only forms in which every ligand is whole and bonded to the reacting atom, and no other metal atom has moved by over 1.6 Å, were counted. Those counts include a deeper search, from new starts and with more moves of anions, for the surface without its La atom and 3 Cl. The vacancy was also searched without the limit on moves, which gained 0.1 eV at most. Molecules' shapes and spins were searched with the learned potential OrbMol-v2. DFT relaxed the lowest one or few of each, and its own lowest is given. A lower form may exist.", "crystal": "The bulk crystal is LaCl₃ in the space group P6_3/m, relaxed in r²SCAN+rVV10, with a 4×4×5 mesh of k-points."}, "known_errors": ["This sort missed our check against the temperatures at which chlorosilanes and TiCl₄ begin to etch fluoride powders, which tests only an order. Over 17 cases, the energy of an atom's whole removal from one flat face in r²SCAN+rVV10 put 28 of 38 like pairs (74%) in the measured order, where the mark was 75% and chance gives 50%. Those cases rest on seven slabs, and no other ligand or sort of surface was tested.", "A search with twice the effort and another seed led DFT to a form of one of the changed surfaces over 0.1 eV lower in 11 of 46 repeated cases (by up to 1.33 eV). Those repeats were made without any deeper search. On halides, slabs with 1.5 to 2.1 times the atoms changed 12 cases' energies by 0.076 eV on average (2.1% of their mean size), and by at most 0.22. VASP, on the same structures and where it found the same total moments, changed 26 cases' energies by 0.035 eV on average (1.3% of their mean size), and by at most 0.18. A finer k-mesh changed 24 cases' energies by 0.007 eV on average (0.2% of their mean size), and by at most 0.08.", "With two or more ligands on the atom, one search alone can miss a far lower form. ", "Molecules and crystals passed our check of the changes between like cases, against measured or tabulated enthalpies, which include the vibrations that these energies lack. r²SCAN+rVV10's mean errors, with their shares of the enthalpies' mean size, were 0.17 eV (5%) for 19 sublimations of halides, 0.10 eV (9%) for 13 gaseous dimers and adducts, 0.31 eV (33%) for 9 gas reactions that each exchange two to four F for Cl (half of it from InF₃ alone) and 0.33 eV (35%) for 4 reactions that form gaseous acetylacetonates. In the first two groups its values mostly lie above the enthalpies. On r²SCAN+rVV10's structures the four shares were 4, 8, 50 and 52% in HSE06-D3(BJ); 11, 10, 39 and 46% in rev-vdW-DF2; 43, 42, 41 and 53% in RPBE; 4, 5, 35 and 24% in ωB97M-V.", "Energies are electronic ones, extrapolated to no smearing, with no zero-point, thermal or entropy terms and no spin–orbit coupling. They hold for this slab and coverage, and the slab's size wasn't varied for this case.", "These are differences between minima. No barrier was calculated, nor any decomposition of the ligands, and each gas is the one written molecule, though some would condense or form larger ones."], "values": [{"quantity": "energy to take up the last ligand from its acid", "definition": "[the starting surface] + HBr → [the surface with 1 Br on its La atom and 1 Cl fewer] + HCl", "eV": {"r²SCAN+rVV10": -0.09, "HSE06-D3(BJ)": -0.14, "rev-vdW-DF2": -0.07, "RPBE": -0.05, "ωB97M-V": -0.09}, "agreement": "The 4 methods with dispersion agree on the sign, and span 0.07 eV. RPBE, without dispersion, has the same sign as r²SCAN+rVV10."}, {"quantity": "energy for the atom to leave with its ligands", "definition": "[the surface with 1 Br on its La atom and 1 Cl fewer] → [the surface without its La atom and 3 Cl] + LaCl₂Br", "eV": {"r²SCAN+rVV10": 4.96, "HSE06-D3(BJ)": 5.17, "rev-vdW-DF2": 4.54, "RPBE": 2.21, "ωB97M-V": 5.47}, "agreement": "The 4 methods with dispersion agree on the sign, and span 0.93 eV, or 19% of r²SCAN+rVV10's value. RPBE, without dispersion, has the same sign as r²SCAN+rVV10."}, {"quantity": "energy for the atom to leave as its plain halide", "definition": "[the starting surface] → [the surface without its La atom and 3 Cl] + LaCl₃", "eV": {"r²SCAN+rVV10": 4.93, "HSE06-D3(BJ)": 5.1, "rev-vdW-DF2": 4.51, "RPBE": 2.21, "ωB97M-V": 5.44}, "agreement": "The 4 methods with dispersion agree on the sign, and span 0.93 eV, or 19% of r²SCAN+rVV10's value. RPBE, without dispersion, has the same sign as r²SCAN+rVV10."}, {"quantity": "energy of the whole removal from this site", "definition": "[the starting surface] + HBr → [the surface without its La atom and 3 Cl] + LaCl₂Br + HCl", "eV": {"r²SCAN+rVV10": 4.87, "HSE06-D3(BJ)": 5.03, "rev-vdW-DF2": 4.47, "RPBE": 2.16, "ωB97M-V": 5.38}, "agreement": "The 4 methods with dispersion agree on the sign, and span 0.91 eV, or 19% of r²SCAN+rVV10's value. RPBE, without dispersion, has the same sign as r²SCAN+rVV10."}, {"quantity": "energy of the whole removal from the bulk crystal", "definition": "[one La atom's share of the bulk crystal] + HBr → LaCl₂Br + HCl", "eV": {"r²SCAN+rVV10": 3.43, "HSE06-D3(BJ)": 3.58, "rev-vdW-DF2": 3.15, "RPBE": 1.45, "ωB97M-V": 3.74}, "agreement": "The 4 methods with dispersion agree on the sign, and span 0.59 eV, or 17% of r²SCAN+rVV10's value. RPBE, without dispersion, has the same sign as r²SCAN+rVV10."}], "states": {"about": "All of these are r²SCAN+rVV10's, unless a key names another method. An atom's number is its place in the cell, and a bonded neighbour is any atom within about 1.3 times the sum of the covalent radii. A slab's gap and edges are those of the whole thin slab at its k-points, surface states and underside included, so they aren't the material's own. Where a molecule has no bound empty level, its LUMO is a state of its box. The dipole is the whole cell's, and is positive where its positive end is on top. Numbers differ from state to state. Positions are those of the reacting atom, its ligands and their bonded neighbours, or of the atoms around a vacancy, with the vacuum along +z.", "each": [{"state": "the starting surface", "formula": "La₂₄Cl₇₂", "bonded_neighbours_Å": {"La22": "8 Cl at 2.87 to 3.00"}, "bonds_that_tie_it_to_the_surface_Å": {"La22": [2.87, 2.87, 2.89, 2.93, 2.95, 2.95, 3.0, 3.0]}, "bader_charges_e": {"La22": 2.14}, "gap_eV": {"r²SCAN+rVV10": 4.34, "HSE06-D3(BJ)": 5.71}, "band_edges_from_the_vacuum_eV": {"r²SCAN+rVV10": {"highest_filled": -8.01, "lowest_empty": -3.68}, "HSE06-D3(BJ)": {"highest_filled": -8.57, "lowest_empty": -2.87}}, "dipole_e_Å": -0.01, "positions_Å": "La22 11.19 1.09 16.20; Cl56 10.42 -1.09 14.37; Cl57 13.23 -1.09 16.48; Cl65 12.98 1.09 13.88; Cl75 10.42 3.28 14.37; Cl76 13.23 3.28 16.48; Cl77 8.31 1.09 15.90; Cl85 10.32 -1.09 17.85; Cl89 10.31 3.28 17.85"}, {"state": "the surface with 1 Br on its La atom and 1 Cl fewer", "formula": "La₂₄BrCl₇₁", "other_starts_relaxed_by_dft_lie_higher_by_eV": [0.07, 0.15], "bonded_neighbours_Å": {"La22": "Cl85 2.87, Cl77 2.90, Cl65 2.94, Cl56 2.95, Cl75 2.95, Cl57 2.99, Cl76 3.01, Br96 3.03"}, "bonds_that_tie_it_to_the_surface_Å": {"La22": [2.87, 2.9, 2.94, 2.95, 2.95, 2.99, 3.01]}, "ligands'_bonds_to_metal_atoms_Å": ["Br: Br96–La20 3.03, Br96–La22 3.03"], "rise_from_its_starting_place_Å": 0.01, "bader_charges_e": {"La22": 2.13, "Br96": -0.67}, "gap_eV": {"r²SCAN+rVV10": 3.99, "HSE06-D3(BJ)": 5.3}, "band_edges_from_the_vacuum_eV": {"r²SCAN+rVV10": {"highest_filled": -7.68, "lowest_empty": -3.69}, "HSE06-D3(BJ)": {"highest_filled": -8.18, "lowest_empty": -2.89}}, "dipole_e_Å": -0.02, "positions_Å": "La20 11.19 5.49 16.21; La22 11.19 1.07 16.21; Cl56 10.42 -1.10 14.37; Cl57 13.23 -1.10 16.48; Cl65 12.98 1.09 13.88; Cl75 10.41 3.28 14.41; Cl76 13.21 3.28 16.47; Cl77 8.31 1.08 15.90; Cl85 10.31 -1.11 17.86; Br96 10.26 3.28 18.06"}, {"state": "HBr", "formula": "HBr", "bonded_neighbours_Å": {"H1": "Br2 1.42"}, "bader_charges_e": {"H1": 0.13, "Br2": -0.13}}, {"state": "HCl", "formula": "HCl", "bonded_neighbours_Å": {"H1": "Cl2 1.28"}, "bader_charges_e": {"H1": 0.29, "Cl2": -0.29}}, {"state": "the surface without its La atom and 3 Cl", "formula": "La₂₃Cl₆₉", "other_starts_relaxed_by_dft_lie_higher_by_eV": [0.01, 0.19, 0.56], "bonded_neighbours_Å": {"Cl55": "La13 2.77, La14 2.88", "Cl73": "La21 2.77, La20 2.88", "Cl63": "La17 2.80, La16 2.80", "Cl85": "La20 2.76, La16 2.98", "Cl81": "La14 2.76, La17 2.98", "La14": "Cl81 2.76, Cl54 2.85, Cl55 2.88, Cl59 2.89, Cl82 2.90, Cl56 2.90, Cl76 2.94", "La20": "Cl85 2.76, Cl61 2.85, Cl73 2.88, Cl84 2.89, Cl68 2.89, Cl70 2.90, Cl69 2.93", "La16": "9 Cl at 2.80 to 3.09"}, "gap_eV": {"r²SCAN+rVV10": 4.16, "HSE06-D3(BJ)": 5.48}, "dipole_e_Å": 0.16, "positions_Å": "La14 18.58 9.74 15.98; La16 22.20 16.32 14.21; La20 18.58 18.67 15.98; Cl55 17.50 12.23 15.02; Cl63 20.38 14.20 14.05; Cl73 17.50 16.18 15.02; Cl81 20.50 11.62 16.61; Cl85 20.50 16.79 16.61"}, {"state": "LaCl₂Br", "formula": "LaBrCl₂", "bonded_neighbours_Å": {"La1": "Cl3 2.57, Cl2 2.57, Br4 2.74"}, "bader_charges_e": {"La1": 2.04, "Cl2": -0.69, "Cl3": -0.68, "Br4": -0.67}, "homo_lumo_gap_eV": {"r²SCAN+rVV10": 4.39, "HSE06-D3(BJ)": 5.03}, "positions_Å": "La1 7.33 8.51 8.39; Cl2 9.81 8.37 9.05; Cl3 6.19 6.28 7.80; Br4 6.58 10.69 6.90"}, {"state": "LaCl₃", "formula": "LaCl₃", "bonded_neighbours_Å": {"La1": "Cl3 2.58, Cl4 2.58, Cl2 2.58"}, "bader_charges_e": {"La1": 2.07, "Cl4": -0.69}}]}, "run_times": ["r²SCAN+rVV10 relaxation in our DFT code, with the learned potential PET-MAD choosing the steps, 12 runs (92 to 96 atoms): 38 to 117 s each on 16 vCPUs (AMD EPYC, Intel Xeon).", "r²SCAN+rVV10 single point in our DFT code, with a search for lower electronic states, 12 runs (92 to 96 atoms): 76 to 222 s each on 16 vCPUs (AMD EPYC, AMD EPYC 9755, Intel Xeon).", "search for low forms with the learned potential PET-MAD and D3(BJ), 5 runs (92 to 96 atoms): 737 to 2,035 s each on 16 vCPUs (AMD EPYC, Intel Xeon).", "search for low forms with the learned potential PET-MAD and D3(BJ) (96 atoms): 1,406 s on 32 vCPUs (AMD EPYC).", "rev-vdW-DF2 single point in our DFT code, with a search for lower electronic states, 4 runs (92 to 96 atoms): 58 to 134 s each on 16 vCPUs (AMD EPYC, AMD EPYC 9755).", "RPBE single point in our DFT code, with a search for lower electronic states, 4 runs (92 to 96 atoms): 40 to 106 s each on 16 vCPUs (AMD EPYC, AMD EPYC 9755).", "HSE06-D3(BJ) single point in our DFT code, with a search for lower electronic states, 3 runs (92 to 96 atoms): 18 to 22 s each on one H200.", "ωB97M-V single point in our DFT code, with a search for lower electronic states, 2 runs (96 atoms): 46 to 47 s each on one H100.", "HSE06-D3(BJ) single point in our DFT code, with a search for lower electronic states (96 atoms): 17 s on one H100.", "search for a molecule's low forms with the learned potential OrbMol-v2, 4 runs (2 to 4 atoms): 9 to 15 s each on 8 vCPUs (AMD EPYC).", "r²SCAN+rVV10 relaxation of a molecule in our DFT code, with the learned potential OrbMol-v2 choosing the steps, 4 runs (2 to 4 atoms): 13 to 46 s each on 16 vCPUs (AMD EPYC, Intel Xeon).", "r²SCAN+rVV10 single point of a molecule in our DFT code, with a search for lower electronic states, 4 runs (2 to 4 atoms): 36 to 81 s each on 8 vCPUs (AMD EPYC, Intel Xeon).", "rev-vdW-DF2 single point of a molecule in our DFT code, with a search for lower electronic states, 4 runs (2 to 4 atoms): 19 to 49 s each on 8 vCPUs (AMD EPYC, Intel Xeon).", "RPBE single point of a molecule in our DFT code, with a search for lower electronic states, 4 runs (2 to 4 atoms): 9 to 27 s each on 8 vCPUs (AMD EPYC, Intel Xeon).", "HSE06-D3(BJ) single point of a molecule in our DFT code, with a search for lower electronic states, 3 runs (2 to 4 atoms): 17 to 31 s each on 8 vCPUs (AMD EPYC).", "ωB97M-V single point of a molecule in our DFT code, with a search for lower electronic states, 3 runs (2 to 4 atoms): 59 to 78 s each on 8 vCPUs (AMD EPYC).", "ωB97M-V single point in our DFT code, with a search for lower electronic states, 2 runs (92 atoms): 45 to 48 s each on one H200.", "HSE06-D3(BJ) single point of a molecule in our DFT code, with a search for lower electronic states (4 atoms): 38 s on 16 vCPUs (AMD EPYC 9755).", "ωB97M-V single point of a molecule in our DFT code, with a search for lower electronic states (4 atoms): 97 s on 16 vCPUs (AMD EPYC 9755).", "r²SCAN+rVV10 single point of the bulk crystal in our DFT code, with a search for lower electronic states (8 atoms): 7 s on 16 vCPUs (AMD EPYC).", "rev-vdW-DF2 single point of the bulk crystal in our DFT code, with a search for lower electronic states (8 atoms): 5 s on 16 vCPUs (AMD EPYC).", "RPBE single point of the bulk crystal in our DFT code, with a search for lower electronic states (8 atoms): 5 s on 16 vCPUs (AMD EPYC).", "HSE06-D3(BJ) single point of the bulk crystal in our DFT code, with a search for lower electronic states (8 atoms): 97 s on 16 vCPUs (AMD EPYC).", "ωB97M-V single point of the bulk crystal in our DFT code, with a search for lower electronic states (8 atoms): 18 s on one H200."]}